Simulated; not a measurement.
{"film": "amorphous In–Zn oxide (In:Zn = 1:5)", "defect": "one added H", "series": "Added H atoms in amorphous In–Zn oxide (In:Zn = 1:5), from site to site", "method": "Plane-wave PAW DFT in our DFT code, at the one k-point (¼, ¼, ¼) and at the film's own fixed lattice. r²SCAN found the structures, with the middle of a smooth cutoff at 330 eV in the searches and then at 540 eV. HSE06, DD-PBE0 and HISS are single points at those structures, at 510 eV. DD-PBE0 has 1/ε∞ = 0.253 of exact exchange, by the film's calculated ε∞, and HISS is a double range-separated hybrid. An even number of electrons was relaxed without spin, and then tested for a lower magnetic state in r²SCAN, but in the hybrids only at saddles with a narrow gap. \"HSE06, relaxed\" is no single point, but has each structure converged again in HSE06. At each charge DFT relaxed starting structures about the site, and for a full shell that stayed there a learned potential proposed more. The lowest form at the site was taken, which needn't be the lowest in the cell. Where hops were searched, it then settled, step by step, into any lower minimum that it reaches with its electrons kept, either over less than 0.2 eV or, if that minimum is no hop away, by a way no higher than its lowest hop. Values are for the settled form unless they say otherwise. H was searched throughout one sphere, of radius 3.5 Å about an O, so its forms lie at different places. At +1 it's a hydroxyl. At −1 it was searched as H⁻ on metal, and separately as a hydroxyl beside two electrons that metals trap within 4.2 Å of the H, and a level takes the lower of those in each method unless it says otherwise. That second search mostly began by drawing two metals together as the O between them made way. It had no learned potential, hops or settling, so how fast its form arises is unknown, and charge 0 wasn't started from it. A hop moves an O or H by over 1.5 Å to another site, or changes what an H is bonded to. It keeps any trapped electrons at every minimum and saddle on its way, and in r²SCAN has a barrier back of at least 0.15 eV. Its barrier is r²SCAN's highest saddle over the start, with no zero-point energy or correction for images. Where it has several, those within 0.1 eV of that one were tested too, and some lower ones, as where its prefactor is large. Its rate adds the waiting time over any of them that lengthens the wait by a quarter or more in some method. An untested one may still be the slowest. A rate is along that one way, and counts no time in any minimum but the start. A hop's end may fall further. A single hop may be undone, so these aren't the activation energies of diffusion. Climbing-image nudged elastic bands (NEBs) ran towards the likeliest neighbouring minima. A saddle was sought at each hump, and any that converged was relaxed down both sides, until saddles, or NEBs with no hump, joined the two ends, or a few rounds had run. The lowest hops found are given, with each sort of end in turn. Rates are from harmonic transition-state theory with quantum modes and no thermal expansion, times Skodje and Truhlar's tunnelling factor for a parabolic barrier. A prefactor is one saddle's rate divided by exp(−barrier/kT), so it includes the zero-point energy, which the barrier leaves out. Every method's rate has r²SCAN's prefactor, in which any other mode within 15 cm⁻¹ of zero counts as 15. The modes are the whole cell's, at the lower cutoff. Structures and charges are r²SCAN's. In, Ga and Zn count as bonded to O within 2.65, 2.35 and 2.5 Å, and to H within 2.45, 2.2 and 2.25. A bond to O is broken or made if it passes that by 0.15 Å on both sides. Coordinates are in Å from the O, the vacant site, the H or the middle of two H.", "film's_making": "The film is modelled by 6 cubic, periodic and stoichiometric cells of 150 atoms, with no surface and no hydrogen of their own. A learned potential cooled each from a melt, at 30 K/ps from 1,900 to 700 K, at no pressure. Most compositions were cooled more slowly, but those like this one then tend to crystallise. 2 more of this film's cells were dropped for beginning to crystallise. r²SCAN relaxed the cells to zero pressure, though a cube keeps a shear stress of about 1 GPa, and aged them: it put a vacancy (neutral, and +2) or a proton at each O, or a hydride beside each metal atom, relaxed, undid that and relaxed again, and kept any form that was over 0.04 eV lower with no O–O or metal–metal bond. A wider search can still find lower ones. A sputtered or ALD film isn't made so, and its structure may differ.", "known_errors": "At 34 sites r²SCAN's search was repeated with twice the effort and another seed. Of their 50 lowest barriers, 37 stayed within 0.05 eV. The rest moved by a median of 24%, and three several-fold, mostly as the defect began in another form. At the full cutoff and with opposite finite differences, 12 hops' r²SCAN prefactors moved by 0.08 of a decade (root mean square; 20%), but the harmonic approximation itself wasn't tested. Converged again in cells eight times as large, in r²SCAN at the lower cutoff, 61 barriers moved by 0.10 eV (root mean square; 12% of their mean), and most where the defect rearranges the film widely. Nine more had saddles whose filled level lay over r²SCAN's conduction edge or within 0.3 eV of it, and at least four of those ionised. Even with their electrons kept at the defect, the nine fell by 25% on average (17% in HSE06 at those structures), and two by over 75%. At the same structures, 31 r²SCAN barriers differed in VASP by 0.05 eV (root mean square; 6%). Against the RPA at the same structures, 36 barriers of defects with H were on average 12% lower in r²SCAN, and 7 to 8% in HSE06 and DD-PBE0, while HISS's scattered by 12%. For 24 of bare vacancies, the root mean square difference was 5% in HSE06 and DD-PBE0, 10% in r²SCAN and 14% in HISS. ", "lab_check": "We found no measurement of single hops in a film, or of H⁻'s, so only H⁺'s long-range diffusion was tested. For H⁺ in crystalline In₂O₃, HSE06's diffusivity at 450 °C was 6 times the measured one, within our bar of 30 times, but its activation energy was 44% (0.21 eV) too high, which misses our bar of 25%. In amorphous InGaZnO₄, HSE06's diffusivity (a geometric mean of eight cells) was off from four measured ones by a factor of 12 (from the logarithms' root mean square), within the bar of 30, being about 12 times too low at 100 °C and 19 times too high at 400. Its activation energy was 54% (0.44 eV) over the slope through those four, which misses the bar of 25%, and the other methods' were 46 to 68% over. The search was widened after the first comparison, in which HSE06 had a factor of 14 and 61%. The four are from one study, by way of a later paper's figure, of films rich in H whose ratio we took to be 1:1:1, and don't lie on one line: deuterium's slope up to 200 °C is 0.89 eV, and H's from 300 °C is 1.29. In crystalline ZnO, where we set no bar as measured slopes disagree, HSE06's diffusivity at 300 °C was about 85 times two measured ones, which traps may lower. Models of films' anneals and transistors' drift that were built on like calculations have missed their tests against measurements.", "cell": {"atoms": "In12 Zn60 O78", "side_Å": 12.24, "film's_density_g/cm³": 5.92}, "site": "cell 3, site 88, an O that was chosen at random, apart from its cell's others", "charges": [{"charge": "+1", "start": {"hydrogen_is": "a hydroxyl", "hydrogen": [{"nearest_O_Å": 1.011, "next_O_Å": 1.63, "between_those_O_Å": 2.63, "nearest_O's_metals": "Zn at 1.95 Å (4 O), Zn at 2.07 Å (4 O), Zn at 2.17 Å (4 O)", "Bader_charge_e": 0.62}]}, "search": "27 relaxations at neighbouring places, 116 NEBs and 124 saddles", "hops": [{"hop": "the proton moves to another O", "saddles_on_the_way": 2, "at_the_highest": "a rearrangement on the way", "H_moves_Å": [1.85], "film's_change": {"furthest_move": "Zn by 1.00 Å", "move_over_0.5_Å": "6 Zn, 1 In and 3 O", "bonds_broken": "1 In–O and 4 Zn–O", "bonds_made": "1 In–O and 6 Zn–O"}, "saddle": {"its_unstable_mode_moves_most": "In", "hydrogen": [{"nearest_O_Å": 0.984, "next_O_Å": 1.97, "between_those_O_Å": 2.93, "nearest_O's_metals": "Zn at 2.02 Å (4 O), Zn at 2.16 Å (4 O), Zn at 2.22 Å (5 O)", "Bader_charge_e": 0.59}], "moving_O's_metals": "Zn at 1.98 Å (4 O), Zn at 2.00 Å (4 O), Zn at 2.01 Å (4 O)", "atoms_within_3.5_Å_of_the_moving_O_xyz": "O 0.00 0.00 0.00; H -1.40 -1.36 -0.31; Zn -1.13 0.51 1.55; Zn -0.09 0.71 -1.87; Zn 1.15 -1.48 0.73; In 2.06 1.84 -0.53; O -2.20 -1.86 -0.59; O 0.12 2.69 -1.21; O 1.88 -2.04 -1.02; O -1.26 2.48 1.54; Zn -1.59 2.75 -0.34; O 1.84 1.01 -2.42; O 2.44 -0.62 2.03; Zn 1.65 1.01 2.70; O -0.11 0.31 3.31; O 0.30 -2.58 2.13; O -3.02 -0.06 1.60; O 1.89 2.52 1.42", "imaginary_wavenumber_cm⁻¹": 75}, "end": {"hydrogen_is": "a hydroxyl", "hydrogen": [{"nearest_O_Å": 0.977, "next_O_Å": 2.15, "between_those_O_Å": 3.11, "nearest_O's_metals": "Zn at 2.08 Å (4 O), Zn at 2.18 Å (4 O), Zn at 2.21 Å (4 O)", "Bader_charge_e": 0.57}]}, "end_over_the_start_eV": {"r²SCAN": 0.32, "HSE06": 0.42, "DD-PBE0": 0.42, "HISS": 0.55, "HSE06, relaxed": 0.42}, "barrier_eV": {"r²SCAN": 0.75, "HSE06": 0.86, "DD-PBE0": 0.87, "HISS": 0.96, "HSE06, relaxed": 0.87}, "barrier's_range_across_methods": {"eV": 0.22, "percent_of_their_mean": 25}, "repeats": [{"method": "Exact exchange with RPA correlation in our DFT code, on r²SCAN's orbitals, with a screening cutoff of 200 eV and at the same k-point and structures. The program warns of so coarse a mesh, but in one InGaZnO₄ cell a 2×2×2 one moved a level and two barriers by under 0.01 eV (about 1% of a barrier).", "barrier_eV": 0.84}], "zero-point_change_eV": -0.02, "rates": {"100 °C": {"prefactor_THz": 22.0, "log10_of_the_rate_per_second": {"r²SCAN": 3.2, "HSE06": 1.7, "DD-PBE0": 1.7, "HISS": 0.3, "HSE06, relaxed": 1.7}, "range_in_decades": 2.9, "H's_rate_over_D's": 0.9}, "250 °C": {"prefactor_THz": 25.0, "log10_of_the_rate_per_second": {"r²SCAN": 6.2, "HSE06": 5.1, "DD-PBE0": 5.1, "HISS": 4.1, "HSE06, relaxed": 5.1}, "range_in_decades": 2.1, "H's_rate_over_D's": 0.9}, "400 °C": {"prefactor_THz": 27.0, "log10_of_the_rate_per_second": {"r²SCAN": 7.8, "HSE06": 7.0, "DD-PBE0": 6.9, "HISS": 6.2, "HSE06, relaxed": 7.0}, "range_in_decades": 1.6, "H's_rate_over_D's": 0.9}}}, {"hop": "the proton moves to another O", "saddles_on_the_way": 3, "at_the_highest": "H turns on its O", "H_moves_Å": [2.2], "film's_change": {"furthest_move": "Zn by 1.35 Å", "move_over_0.5_Å": "10 Zn and 3 O", "bonds_broken": "9 Zn–O", "bonds_made": "8 Zn–O"}, "saddle": {"its_unstable_mode_moves_most": "H", "hydrogen": [{"nearest_O_Å": 0.97, "next_O_Å": 2.56, "between_those_O_Å": 3.01, "nearest_O's_metals": "Zn at 2.01 Å (4 O), Zn at 2.21 Å (5 O)", "Bader_charge_e": 0.55}], "atoms_within_3.5_Å_of_the_moving_H_xyz": "H 0.00 0.00 0.00; O -0.86 -0.38 0.24; Zn -0.04 -2.13 0.78; Zn -0.87 0.42 -2.28; Zn -1.90 1.57 0.38; O 0.58 -0.74 -2.38; O 1.81 1.85 0.80; Zn 2.43 -0.40 -1.86; Zn 1.48 2.47 -1.17; O -1.34 1.65 2.35; Zn 2.81 0.22 1.56; O -2.41 1.33 -1.72; O 1.74 -2.70 0.51; Zn 0.53 2.22 2.32; O 0.23 2.15 -2.57; Zn -2.59 -2.10 -0.42", "imaginary_wavenumber_cm⁻¹": 198}, "end": {"hydrogen_is": "a hydroxyl", "hydrogen": [{"nearest_O_Å": 1.04, "next_O_Å": 1.51, "between_those_O_Å": 2.54, "nearest_O's_metals": "Zn at 1.98 Å (4 O), Zn at 1.99 Å (4 O), Zn at 2.06 Å (4 O)", "Bader_charge_e": 0.62}]}, "end_over_the_start_eV": {"r²SCAN": 0.46, "HSE06": 0.54, "DD-PBE0": 0.55, "HISS": 0.65, "HSE06, relaxed": 0.54}, "barrier_eV": {"r²SCAN": 0.85, "HSE06": 0.94, "DD-PBE0": 0.94, "HISS": 0.97, "HSE06, relaxed": 0.94}, "barrier's_range_across_methods": {"eV": 0.12, "percent_of_their_mean": 13}, "zero-point_change_eV": -0.02, "other_saddles_that_slow_it": [{"over_r²SCAN's_highest_eV": {"r²SCAN": -0.17, "HSE06": -0.19, "DD-PBE0": -0.18, "HISS": -0.14}, "imaginary_wavenumber_cm⁻¹": 55, "zero-point_change_eV": -0.01, "prefactor_THz": {"100 °C": 20.0, "250 °C": 22.0, "400 °C": 24.0}}], "rates": {"100 °C": {"prefactor_THz": 130.0, "log10_of_the_rate_per_second": {"r²SCAN": 2.6, "HSE06": 1.5, "DD-PBE0": 1.5, "HISS": 1.0, "HSE06, relaxed": 1.4}, "range_in_decades": 1.6, "H's_rate_over_D's": 1.0}, "250 °C": {"prefactor_THz": 150.0, "log10_of_the_rate_per_second": {"r²SCAN": 5.9, "HSE06": 5.1, "DD-PBE0": 5.1, "HISS": 4.7, "HSE06, relaxed": 5.1}, "range_in_decades": 1.2, "H's_rate_over_D's": 1.0}, "400 °C": {"prefactor_THz": 160.0, "log10_of_the_rate_per_second": {"r²SCAN": 7.7, "HSE06": 7.1, "DD-PBE0": 7.1, "HISS": 6.8, "HSE06, relaxed": 7.1}, "range_in_decades": 1.0, "H's_rate_over_D's": 1.0}}, "notes": ["Its rates, and H's over D's (in r²SCAN), count the other saddle given too, while the barrier and the prefactor beside them are those of r²SCAN's highest alone. A height over it is from single points at both saddles, as the search left them, with spin tested only at a narrow gap. Relaxed HSE06 takes HSE06's."]}, {"hop": "the proton moves to another O", "saddles_on_the_way": 1, "H_moves_Å": [3.01], "film's_change": {"furthest_move": "Zn by 1.22 Å", "move_over_0.5_Å": "7 Zn and 3 O", "bonds_broken": "7 Zn–O", "bonds_made": "6 Zn–O"}, "saddle": {"its_unstable_mode_moves_most": "H", "hydrogen": [{"nearest_O_Å": 1.213, "next_O_Å": 1.28, "between_those_O_Å": 2.48, "nearest_O's_metals": "Zn at 1.98 Å (4 O), Zn at 2.04 Å (4 O), Zn at 2.06 Å (4 O)", "Bader_charge_e": 0.6}], "atoms_within_3.5_Å_of_the_moving_H_xyz": "H 0.00 0.00 0.00; O -0.81 0.04 0.90; O 0.68 0.08 -1.08; Zn -2.16 0.30 -0.51; Zn 0.51 1.11 2.07; Zn -0.43 -1.23 -2.09; Zn 0.27 2.13 -1.37; O 0.82 2.39 0.63; Zn 2.07 -1.32 -0.92; Zn -1.67 -1.60 1.78; O -2.15 -1.59 -1.26; O -1.71 2.26 -0.94; O 0.70 -2.74 -1.67; Zn 1.34 -1.87 2.39; O -0.29 -2.85 1.74; O 2.19 -2.42 0.79; Zn -1.17 3.05 0.83; O 1.66 -0.08 3.06", "imaginary_wavenumber_cm⁻¹": 1024}, "end": {"hydrogen_is": "a hydroxyl", "hydrogen": [{"nearest_O_Å": 0.989, "next_O_Å": 1.81, "between_those_O_Å": 2.74, "nearest_O's_metals": "Zn at 1.99 Å (4 O), Zn at 2.12 Å (4 O), Zn at 2.19 Å (5 O)", "Bader_charge_e": 0.6}]}, "end_over_the_start_eV": {"r²SCAN": 0.53, "HSE06": 0.65, "DD-PBE0": 0.64, "HISS": 0.72, "HSE06, relaxed": 0.64}, "barrier_eV": {"r²SCAN": 1.03, "HSE06": 1.18, "DD-PBE0": 1.18, "HISS": 1.33, "HSE06, relaxed": 1.18}, "barrier's_range_across_methods": {"eV": 0.31, "percent_of_their_mean": 26}, "zero-point_change_eV": -0.13, "rates": {"100 °C": {"prefactor_THz": 3900.0, "log10_of_the_rate_per_second": {"r²SCAN": 1.7, "HSE06": -0.3, "DD-PBE0": -0.4, "HISS": -2.4, "HSE06, relaxed": -0.3}, "range_in_decades": 4.1, "H's_rate_over_D's": 4.6}, "250 °C": {"prefactor_THz": 1100.0, "log10_of_the_rate_per_second": {"r²SCAN": 5.1, "HSE06": 3.7, "DD-PBE0": 3.6, "HISS": 2.2, "HSE06, relaxed": 3.7}, "range_in_decades": 3.0, "H's_rate_over_D's": 2.8}, "400 °C": {"prefactor_THz": 610.0, "log10_of_the_rate_per_second": {"r²SCAN": 7.1, "HSE06": 5.9, "DD-PBE0": 5.9, "HISS": 4.8, "HSE06, relaxed": 6.0}, "range_in_decades": 2.3, "H's_rate_over_D's": 2.2}}}]}, {"charge": "−1", "start": {"hydrogen_is": "H on metal", "hydrogen": [{"nearest_O_Å": 2.395, "its_metals": "Zn at 1.58 Å (3 O), Zn at 1.81 Å (4 O), Zn at 2.16 Å (4 O)", "Bader_charge_e": -0.41}]}, "search": "22 relaxations at neighbouring places, 17 NEBs and 19 saddles", "ionising": "It can give electrons to the conduction band, as it becomes a hydroxyl. In r²SCAN the lowest such way found has its top 0.89 eV over the start. That is only an upper bound, and has no rate, since the band lies well over its true edge at this k-point.", "hops": [{"hop": "H moves among the metals", "saddles_on_the_way": 2, "H_moves_Å": [4.25], "film's_change": {"furthest_move": "O by 1.20 Å", "move_over_0.5_Å": "3 O and 1 Zn", "bonds_broken": "5 Zn–O", "bonds_made": "1 In–O and 4 Zn–O"}, "saddle": {"its_unstable_mode_moves_most": "H", "hydrogen": [{"nearest_O_Å": 2.259, "its_metals": "Zn at 1.61 Å (3 O), Zn at 2.20 Å (4 O), Zn at 2.23 Å (4 O)", "Bader_charge_e": -0.43}], "atoms_within_3.5_Å_of_the_moving_H_xyz": "H 0.00 0.00 0.00; Zn -1.24 0.72 -0.74; Zn 0.74 -1.17 -1.70; Zn 0.12 -1.84 1.25; O 1.69 -1.50 -0.01; O 1.13 1.27 1.75; Zn 2.35 0.18 0.71; Zn -0.86 0.97 2.13; O -1.17 -0.86 -2.16; O -2.32 0.66 0.96; O -1.77 -2.22 0.85; O -1.09 2.36 -1.70; Zn -2.12 -2.20 -1.14; O 2.87 1.70 -0.56; O 2.25 -0.24 -2.61; Zn 1.83 2.90 0.67", "imaginary_wavenumber_cm⁻¹": 196}, "end": {"hydrogen_is": "H on metal", "hydrogen": [{"nearest_O_Å": 2.459, "its_metals": "Zn at 1.72 Å (3 O), Zn at 1.81 Å (3 O), Zn at 2.21 Å (4 O)", "Bader_charge_e": -0.46}]}, "end_over_the_start_eV": {"r²SCAN": 0.27, "HSE06": 0.31, "DD-PBE0": 0.31, "HISS": 0.31, "HSE06, relaxed": 0.31}, "barrier_eV": {"r²SCAN": 0.64, "HSE06": 0.67, "DD-PBE0": 0.68, "HISS": 0.73, "HSE06, relaxed": 0.67}, "barrier's_range_across_methods": {"eV": 0.09, "percent_of_their_mean": 13}, "repeats": [{"method": "Exact exchange with RPA correlation in our DFT code, on r²SCAN's orbitals, with a screening cutoff of 200 eV and at the same k-point and structures. The program warns of so coarse a mesh, but in one InGaZnO₄ cell a 2×2×2 one moved a level and two barriers by under 0.01 eV (about 1% of a barrier).", "barrier_eV": 0.72}], "zero-point_change_eV": -0.03, "rates": {"100 °C": {"prefactor_THz": 2.2, "log10_of_the_rate_per_second": {"r²SCAN": 3.6, "HSE06": 3.3, "DD-PBE0": 3.2, "HISS": 2.4, "HSE06, relaxed": 3.2}, "range_in_decades": 1.2, "H's_rate_over_D's": 1.4}, "250 °C": {"prefactor_THz": 1.8, "log10_of_the_rate_per_second": {"r²SCAN": 6.1, "HSE06": 5.8, "DD-PBE0": 5.7, "HISS": 5.2, "HSE06, relaxed": 5.8}, "range_in_decades": 0.9, "H's_rate_over_D's": 1.3}, "400 °C": {"prefactor_THz": 1.7, "log10_of_the_rate_per_second": {"r²SCAN": 7.4, "HSE06": 7.2, "DD-PBE0": 7.2, "HISS": 6.7, "HSE06, relaxed": 7.2}, "range_in_decades": 0.7, "H's_rate_over_D's": 1.3}}}, {"hop": "from H on metal to a hydroxyl", "saddles_on_the_way": 1, "H_moves_Å": [1.45], "film's_change": {"furthest_move": "O by 0.76 Å", "move_over_0.5_Å": "2 O", "bonds_broken": "3 Zn–O"}, "saddle": {"its_unstable_mode_moves_most": "H", "hydrogen": [{"nearest_O_Å": 1.409, "next_O_Å": 2.49, "between_those_O_Å": 3.06, "nearest_O's_metals": "Zn at 1.90 Å (4 O), Zn at 1.97 Å (4 O), Zn at 2.00 Å (4 O)", "its_metals": "Zn at 1.70 Å (3 O), Zn at 2.05 Å (3 O), Zn at 2.24 Å (4 O)", "Bader_charge_e": 0.03}], "atoms_within_3.5_Å_of_the_moving_H_xyz": "H 0.00 0.00 0.00; O -1.01 -0.86 -0.47; Zn 1.69 -0.08 0.09; Zn 0.47 1.87 0.70; Zn -2.18 0.49 0.16; O -1.06 2.20 -0.48; Zn -0.09 -2.60 -0.53; O 1.76 -2.00 -0.32; Zn -0.96 -0.66 -2.46; O -2.32 -0.28 2.07; O 2.64 -0.20 1.86; O 2.96 0.35 -1.39; Zn -1.13 -1.81 2.53; Zn -0.52 2.44 -2.37; O 0.03 0.76 -3.36", "imaginary_wavenumber_cm⁻¹": 1226}, "end": {"hydrogen_is": "a hydroxyl", "hydrogen": [{"nearest_O_Å": 0.986, "next_O_Å": 2.38, "between_those_O_Å": 2.88, "nearest_O's_metals": "Zn at 1.97 Å (4 O), Zn at 2.06 Å (4 O), Zn at 2.09 Å (4 O)", "Bader_charge_e": 0.49}], "trapped_electrons": {"of_the_highest_filled_level": "Zn with 3 O has 11% (and gains 0.42 e), Zn with 3 O has 10% (and gains 0.25 e)", "closest_of_those_metals": "Zn–Zn at 2.43 Å, against 3.10 in the perfect film"}}, "end_over_the_start_eV": {"r²SCAN": 0.42, "HSE06": 0.61, "DD-PBE0": 0.67, "HISS": 1.03, "HSE06, relaxed": 0.56}, "barrier_eV": {"r²SCAN": 0.95, "HSE06": 1.09, "DD-PBE0": 1.1, "HISS": 1.34, "HSE06, relaxed": 1.09}, "barrier's_range_across_methods": {"eV": 0.38, "percent_of_their_mean": 35}, "zero-point_change_eV": -0.1, "rates": {"100 °C": {"prefactor_THz": 1400.0, "log10_of_the_rate_per_second": {"HSE06": 0.4, "DD-PBE0": 0.2, "HISS": -2.9, "HSE06, relaxed": 0.5}, "range_in_decades": 3.4, "H's_rate_over_D's": 3.7}, "250 °C": {"prefactor_THz": 430.0, "log10_of_the_rate_per_second": {"HSE06": 4.1, "DD-PBE0": 4.0, "HISS": 1.7, "HSE06, relaxed": 4.2}, "range_in_decades": 2.4, "H's_rate_over_D's": 2.2}, "400 °C": {"prefactor_THz": 270.0, "log10_of_the_rate_per_second": {"HSE06": 6.3, "DD-PBE0": 6.2, "HISS": 4.4, "HSE06, relaxed": 6.3}, "range_in_decades": 1.9, "H's_rate_over_D's": 1.8}}, "notes": ["At the saddle, in r²SCAN, the highest filled level lies over the conduction edge or within 0.3 eV of it, so in a larger cell the band may take its electrons.", "At the end, in r²SCAN, HSE06, DD-PBE0, HISS and relaxed HSE06, the highest filled level lies over the conduction edge or within 0.3 eV of it, so in a larger cell the band may take its electrons."]}]}], "note_on_the_runs": "A run of rough relaxations has up to four, with the time of all and the steps of the longest.", "run_times": ["rough r²SCAN relaxations of a search, in our DFT code, 14 runs (151 atoms): 107 to 806 s each on 4 vCPUs (AMD EPYC, Intel Xeon).", "rough r²SCAN bands, with their saddles and descents, in our DFT code, 78 runs (151 atoms): 113 to 3,667 s each on 8 vCPUs (AMD EPYC, Intel Xeon).", "rough r²SCAN bands, with their saddles and descents, in our DFT code, 55 runs (151 atoms): 110 to 4,637 s each on 4 vCPUs (AMD EPYC, Intel Xeon).", "r²SCAN saddle search and single point, in our DFT code, 6 runs (151 atoms): 135 to 866 s each on 8 vCPUs (AMD EPYC, Intel Xeon).", "single points in HSE06, DD-PBE0, HISS, with the search for lower states, in our DFT code, 9 runs (151 atoms): 37 to 90 s each on one H100.", "HSE06 saddle search and single point, in our DFT code, 4 runs (151 atoms): 27 to 30 s each on one H100.", "r²SCAN relaxation and single point, in our DFT code, 5 runs (151 atoms): 321 to 574 s each on 8 vCPUs (Intel Xeon).", "HSE06 relaxation and single point, in our DFT code, 5 runs (151 atoms): 21 to 27 s each on one H100.", "the whole cell's rough r²SCAN force constants, by finite differences, in our DFT code, 9 runs (151 atoms): 148 to 195 s each on one H100.", "single points in HSE06, DD-PBE0, HISS, with the search for lower states, in our DFT code (151 atoms): 807 s on 16 vCPUs (Intel Xeon).", "HSE06 saddle search and single point, in our DFT code (151 atoms): 667 s on 16 vCPUs (AMD EPYC).", "single point with r²SCAN, then the RPA, in our DFT code, 4 runs (151 atoms): 67 to 78 s each on one H100.", "single points in r²SCAN, HSE06, DD-PBE0, HISS, with the search for lower states, in our DFT code, 4 runs (151 atoms): 43 to 69 s each on one H100."]}